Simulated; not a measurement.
{"reaction": "La(OtBu)3 → La(OtBu)2 + OtBu", "what": "Loss of OtBu from tris(tert-butoxo)lanthanum as a radical, in the gas", "ligands": {"OtBu": "tert-butoxo"}, "about": "Each species is calculated as one uncharged molecule in vacuum, in its lowest form found, whatever its form in a real solid, liquid or vapour. Molecules are chosen to fill series, and some have never been made.", "series": ["Loss of OtBu from M(OtBu)3 as a radical, in the gas", "Loss of X from LaX3 as a radical, in the gas", "Loss of OtBu from La(OtBu)Z2 as a radical, in the gas"], "method": {"program": "The DFT code, in Gaussian basis sets, with all electrons and scalar relativity (X2C).", "structures": "Shapes, conformers and spins were searched with the learned potential OrbMol-v2. The lowest few of each spin were then relaxed in PBE0-D3(BJ), which also gave the harmonic vibrations. That used x2c-TZVPPall on C and H, and the energies' basis on other atoms.", "energies": "Single points on those structures, each with a search for lower electronic states, in x2c-TZVPPall (quadruple zeta from K on) with added diffuse functions, and with no counterpoise correction. Open shells are unrestricted, and so is a singlet where that lowers it. Each species has the spin that is lowest in ωB97M-V, which is the main method. ωB97M(2) is a double hybrid. Its second-order term can fail badly for a partly filled d shell, above all in the first row.", "CCSD(T)": "On restricted Hartree–Fock orbitals, in x2c-TZVPPall, plus MP2's change on going to x2c-QZVPPall with added diffuse functions. Hf to Hg instead have cc-pwCVTZ-PP and cc-pwCVQZ-PP, with core potentials. The valence is correlated, with any shells just under it, and the rest is frozen. It isn't extrapolated to a complete basis.", "thermal_terms": "An ideal gas at 1 bar, of rigid rotors with PBE0-D3(BJ)'s unscaled harmonic vibrations. The entropy of modes under about 100 cm⁻¹ is damped by Grimme's formula. Only one conformer counts, so entropies and free energies of floppy molecules are rough. All the methods share these terms, and the spin–orbit shift.", "charges_and_bond_orders": "Intrinsic charges and spin populations come from the DFT code's own form of intrinsic atomic orbitals, and bond orders are Wiberg–Mayer indices in similar orbitals.", "spin_orbit_coupling": "Its shift is that of self-consistent two-component PBE0, in a triple-zeta basis with spin–orbit core potentials on heavy atoms. A light degenerate radical has its first-order lowering instead, and a free F, Cl or Br atom has its hydride's shift plus that lowering (an atom's from the DFT code's built-in PBE atom)."}, "check_against_measurements": "This reaction counts as unchecked, as the check had too few cases like it. On 30 measured transition metals' bond enthalpies (nearly all to F, Cl or methyl, and none of them to Zr or Hf), ωB97M-V is off by a mean of 18 kJ/mol (4.8%), and passes the marks that were set beforehand.", "check_of_the_search": "Of 139 random reactions that were searched again, with 2.5 times the effort and other random starts, 0 of 263 species and 2 of 32 saddles came out over 4 kJ/mol lower. The largest fall in a barrier was 41 kJ/mol (13%). The reaction enthalpies moved by a mean of 0.1 kJ/mol (0.04%). That leaves out 1 whose repeat hadn't ended.", "products_less_reactants": {"enthalpy_at_298_K_kJ_per_mol": {"ωB97M-V": 460.4, "PBE0-D3(BJ)": 436.0, "r²SCAN-D4": 432.1, "ωB97M(2)": 451.0, "CCSD(T)": 457.1}, "agreement": "The 5 values agree on its sign. They span 28 kJ/mol, or 6% of ωB97M-V's.", "its_parts_kJ_per_mol": {"ωB97M-V electronic energy": 467.3, "spin–orbit shift": -0.7, "PBE0-D3(BJ) zero-point energy": -5.0, "heating to 298 K": -1.1}, "PBE0-D3(BJ)_entropy_at_298_K_J_per_mol_K": 185, "ωB97M-V_Gibbs_energy_at_1_bar_kJ_per_mol": {"298 K": 405, "500 K": 364, "700 K": 323}, "D3(BJ)_dispersion's_part_of_PBE0's_value_kJ_per_mol": 11.5}, "the_broken_bond_in_PBE0-D3(BJ)": {"ligand": "OtBu", "distances_Å": {"La–O": 2.14}, "bond_order": 1.01, "relaxed_force_constant_N_per_m": 230, "ligand's_intrinsic_charge_e": -0.4, "ligand's_Bader_charge_e": -0.71, "electronic_energy_to_part_the_unrelaxed_fragments_kJ_per_mol": 456, "their_relaxation_afterwards_kJ_per_mol": {"the rest": -9, "the ligand": -6}}, "ceilings_on_the_rate": {"method": "A rough ceiling, as no path was searched: the equilibrium constant, times the rate at which the two products would rejoin if every collision of hard spheres 5 Å across did so, and at most kT/h. A barrier to rejoining, a change of spin or the need to line up makes the real rate lower, perhaps by powers of ten. It's the forward rate alone, in the high-pressure limit, so a small molecule at a reactor's pressure can be far slower, and a surface far faster. The rates aren't checked against measurements, and an error of 10 kJ/mol changes one 8-fold at 300 °C. The methods share their entropies, whose error can be tenfold too, and isn't in the spread.", "200 °C": {"log10_of_the_rate_per_s": {"ωB97M-V": -31.1, "PBE0-D3(BJ)": -28.4, "r²SCAN-D4": -28.0, "ωB97M(2)": -30.1, "CCSD(T)": -30.7}, "spread_across_methods_in_powers_of_ten": 3.1, "in_ωB97M-V": {"set_by": "the products' parting", "ΔH_kJ_per_mol": 458, "log10_of_the_prefactor_of_exp(−ΔH/RT)_per_s": 19.5}}, "300 °C": {"log10_of_the_rate_per_s": {"ωB97M-V": -22.2, "PBE0-D3(BJ)": -19.9, "r²SCAN-D4": -19.6, "ωB97M(2)": -21.3, "CCSD(T)": -21.8}, "spread_across_methods_in_powers_of_ten": 2.6, "in_ωB97M-V": {"set_by": "the products' parting", "ΔH_kJ_per_mol": 457, "log10_of_the_prefactor_of_exp(−ΔH/RT)_per_s": 19.5}}, "400 °C": {"log10_of_the_rate_per_s": {"ωB97M-V": -15.9, "PBE0-D3(BJ)": -14.0, "r²SCAN-D4": -13.7, "ωB97M(2)": -15.1, "CCSD(T)": -15.6}, "spread_across_methods_in_powers_of_ten": 2.2, "in_ωB97M-V": {"set_by": "the products' parting", "ΔH_kJ_per_mol": 456, "log10_of_the_prefactor_of_exp(−ΔH/RT)_per_s": 19.5}}}, "species": [{"species": "La(OtBu)3", "name": "tris(tert-butoxo)lanthanum", "formula": "C12H27LaO3", "spin": "singlet", "starts_relaxed": {"by the learned potential": 48, "by DFT, until clearly higher": 2}, "in_PBE0-D3(BJ)": {"bonds_to_the_centre": [{"ligand": "OtBu", "count": 3, "distances_Å": {"La–O": 2.14}, "bond_order": 1.01, "relaxed_force_constant_N_per_m": 230, "ligand's_intrinsic_charge_e": -0.4}], "angles_degrees": {"O–La–O": [110]}, "centre's_charge_e": {"intrinsic": 1.21, "Bader": 2.14}, "dipole_moment_D": 2.92, "highest_filled_level_eV": -6.99, "orbital_gap_eV": 5.81, "zero_point_energy_kJ_per_mol": 981.4, "entropy_at_298_K_J_per_mol_K": 681, "strongest_harmonic_infrared_bands_[cm⁻¹,km/mol]": [[497, 208], [1014, 779], [1225, 557], [3123, 186], [3126, 376]], "atoms_Å": "La 0.000 0.000 0.000; C 1.110 -1.975 -3.789; C 1.623 -2.040 -2.355; C 3.057 -1.524 -2.291; C 1.560 -3.474 -1.840; O 0.813 -1.231 -1.550; H 0.075 -2.323 -3.832; H 1.142 -0.945 -4.151; H 1.710 -2.595 -4.459; H 3.423 -1.564 -1.262; H 3.097 -0.486 -2.627; H 3.727 -2.118 -2.917; H 0.530 -3.837 -1.870; H 1.906 -3.515 -0.806; H 2.180 -4.145 -2.440; C -1.255 -2.498 3.428; C 0.057 -1.869 2.973; C 1.074 -2.959 2.647; C 0.603 -0.950 4.061; O -0.181 -1.113 1.819; H -1.990 -1.719 3.640; H -1.653 -3.143 2.642; H -1.119 -3.098 4.331; H 1.286 -3.584 3.518; H 2.011 -2.509 2.312; H 0.695 -3.597 1.847; H 1.529 -0.479 3.724; H 0.809 -1.498 4.983; H -0.119 -0.161 4.282; C 3.337 2.514 -0.490; C 2.258 2.635 0.581; C 1.671 4.042 0.575; C 2.845 2.319 1.953; O 1.235 1.721 0.303; H 3.744 1.500 -0.499; H 4.157 3.214 -0.315; H 2.912 2.719 -1.475; H 0.887 4.123 1.331; H 1.233 4.260 -0.401; H 2.433 4.795 0.787; H 3.640 3.018 2.220; H 3.259 1.309 1.960; H 2.065 2.373 2.716"}}, {"species": "La(OtBu)2", "name": "bis(tert-butoxo)lanthanum", "formula": "C8H18LaO2", "spin": "doublet", "⟨S²⟩_in_ωB97M-V": 0.75, "starts_relaxed": {"by the learned potential": 32, "by DFT, until clearly higher": 3}, "in_PBE0-D3(BJ)": {"bonds_to_the_centre": [{"ligand": "OtBu", "count": 2, "distances_Å": {"La–O": 2.087}, "bond_order": 1.17, "relaxed_force_constant_N_per_m": 268, "ligand's_intrinsic_charge_e": -0.32}], "angles_degrees": {"O–La–O": [109]}, "centre's_charge_e": {"intrinsic": 0.64, "Bader": 1.39}, "centre's_intrinsic_spin_population": 1.01, "dipole_moment_D": 0.04, "highest_filled_level_eV": -3.37, "orbital_gap_eV": 2.06, "zero_point_energy_kJ_per_mol": 655.2, "entropy_at_298_K_J_per_mol_K": 544, "strongest_harmonic_infrared_bands_[cm⁻¹,km/mol]": [[996, 355], [1027, 240], [1215, 223], [1231, 256], [3131, 204]], "atoms_Å": "La 0.000 0.000 0.000; C 3.726 1.338 1.239; C 3.458 0.387 0.080; C 3.802 1.056 -1.244; C 4.256 -0.898 0.251; O 2.085 0.060 0.075; H 3.449 0.868 2.185; H 4.782 1.614 1.287; H 3.137 2.250 1.122; H 3.213 1.967 -1.369; H 4.861 1.321 -1.287; H 3.579 0.384 -2.074; H 4.041 -1.585 -0.569; H 3.987 -1.385 1.190; H 5.330 -0.696 0.261; C -1.866 3.531 -1.623; C -0.888 3.330 -0.473; C -1.445 3.932 0.810; C 0.461 3.952 -0.809; O -0.712 1.943 -0.277; H -1.474 3.076 -2.534; H -2.823 3.062 -1.388; H -2.038 4.593 -1.812; H -2.397 3.463 1.063; H -1.604 5.007 0.704; H -0.750 3.765 1.636; H 1.167 3.783 0.007; H 0.372 5.028 -0.970; H 0.869 3.500 -1.716"}}, {"species": "OtBu", "name": "tert-butoxyl radical", "formula": "C4H9O", "smiles": "CC(C)(C)[O]", "spin": "doublet", "⟨S²⟩_in_ωB97M-V": 0.754}], "run_times": ["search over shapes, conformers and spins, with the learned potential OrbMol-v2, 3 runs (14 to 43 atoms): 17 to 413 s each on 4 vCPUs (AMD EPYC, Intel Xeon).", "PBE0-D3(BJ) relaxations and vibrations, in the DFT code, 2 runs (29 to 43 atoms): 1,210 to 1,332 s each on 16 vCPUs (AMD EPYC).", "single points in four functionals, with PBE0's charges and bond orders, in the DFT code, 2 runs (29 to 43 atoms): 382 to 929 s each on 16 vCPUs (AMD EPYC).", "PBE0-D3(BJ) relaxations and vibrations, in the DFT code (14 atoms): 50 s on 4 vCPUs (AMD EPYC).", "single points in four functionals, with PBE0's charges and bond orders, in the DFT code (14 atoms): 85 s on 4 vCPUs (AMD EPYC).", "PBE0 single points without and with spin–orbit coupling, in the DFT code (43 atoms): 47 s on 16 vCPUs (AMD EPYC).", "CCSD(T) in a triple-zeta basis, and MP2 in a quadruple-zeta one, in the DFT code, 2 runs (29 to 43 atoms): 221 to 229 s each on one H200.", "PBE0 single points without and with spin–orbit coupling, in the DFT code (29 atoms): 699 s on 8 vCPUs (Intel Xeon).", "PBE0 single points without and with spin–orbit coupling, in the DFT code (14 atoms): 50 s on 4 vCPUs (AMD EPYC).", "CCSD(T) in a triple-zeta basis, and MP2 in a quadruple-zeta one, in the DFT code (14 atoms): 158 s on 16 vCPUs (AMD EPYC).", "PBE0-D3(BJ) single points of the two unrelaxed fragments, in the DFT code (29 atoms): 49 s on 16 vCPUs (AMD EPYC)."]}